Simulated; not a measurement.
{"formula": "Cs2NbCl2F4", "space_group": "C2/m", "property": "refractive index and optical absorption", "method": {"name": "r²SCAN+rVV10 by independent particles, moved to HSE06's gap, without excitons, local fields, phonons or spin–orbit coupling", "program": "dft", "known_error": "We have no test on magnets, and in our tests on 54 other crystals with direct gaps over 1.2 eV, it missed the refractive index measured below the gap by 3% on average."}, "notes": ["The onsets share the error of HSE06's gap. In our one test on a magnet of a 4d or 5d metal HSE06's gap was about 2 eV wider than the measured one, and in 44 magnetic insulators of 3d metals it missed by 0.7 eV on average.", "Coordinates of k are in the reciprocal axes of the conventional cell.", "The remaining notes are on the crystal's structure and ground state.", "Without a U, the gap in r²SCAN+rVV10 of a compound with moments on an open d shell can be several times too narrow.", "r²SCAN+rVV10 can choose the wrong magnetic order, or give one to a crystal that really has none."], "caution": "Some of these results are doubtful; see the notes after them.", "structure": {"cell": {"a": 12.262, "b": 6.675, "c": 5.136, "beta": 93.32}, "sites": [["Cs", "4i", 0.3597, 0, 0.309], ["Nb", "2a", 0, 0, 0], ["Cl", "4i", 0.1747, 0, 0.7844], ["F", "8j", 0.0569, 0.2207, 0.2217]], "relaxed_in": "r²SCAN+rVV10", "starting_structure": "a calculated one from the Alexandria database"}, "values": {"refractive_index_at_long_wavelengths": 1.64, "electronic_permittivity": 2.68, "refractive_index_at_589_nm": 1.68, "refractive_index_at_589_nm_by_polarisation": {"at 19° from c": 1.61, "along b": 1.66, "at 16° from a": 1.78}, "birefringence_at_long_wavelengths": 0.109, "birefringence_at_589_nm": 0.167, "abbe_number": null, "onset_of_direct_absorption_at_1_per_μm_eV": 2.22, "onset_above_band_gap_eV": 0.09, "onset_of_direct_absorption_at_10_per_μm_eV": 6.0, "direct_absorption_at_589_nm_per_μm": 0, "efficiency_of_an_ideal_solar_cell_0.5_μm_thick_by_direct_absorption_percent": 3.4}, "ground_state": {"method": "r²SCAN+rVV10", "program": "dft", "energy_above_hull_meV_per_atom": 35, "magnetic_order": "ferromagnetic", "kind_of_order_is_decided_in_this_method": false}, "notes_on_the_results": {"notes": ["Every transition is moved up by 1.38 eV, which makes the least direct gap 2.22 eV, as in HSE06. The band gap in HSE06 is 2.13 eV, and without phonons nothing is absorbed between the two.", "The transition across r²SCAN+rVV10's least direct gap, at a point near k = (0, 0.5, 0.5), is weak: its Kane energy 2|p|²/m is 0.01 eV, as a mean over polarisations. No transition at that point up to 3.0 eV higher has a mean Kane energy of 1 eV.", "Some polarisation reaches 1 per μm at 2.22 eV, and each has done so by 2.78 eV. But they don't all reach it at once until 5.93 eV.", "Up to 9 eV, the mean ε₂, smoothed by 0.1 eV, has peaks of 1.1 at 6.3 eV, 0.96 at 7.2 eV, 1.4 at 8.1 eV and 6.1 at 8.8 eV.", "The mean index doesn't rise from 656 nm to 486, where it is 1.66 and 1.65, so it has no Abbe number.", "Sunlight (AM1.5G) offers 11.9 mA/cm² above the band gap of 2.13 eV, of which a film 500 nm thick on a mirror, with no reflection at its front, absorbs 2.1 by direct transitions. With only the radiative loss of a perfect absorber with that gap, a film's efficiency would be 3.4%. That is as uncertain as the absorption near the edge.", "The shift exceeds the gap that it corrects, so the strength of the absorption near the edge is uncertain. Where that absorption is strong, the index is uncertain too, even at long wavelengths. In a magnet one shift for all transitions is crude, and those within an ion's own shell, which colour many such crystals, are missing.", "The remaining notes are on the crystal's structure and ground state.", "The magnetic order is undecided, since the lowest states are too close to rank with confidence."]}, "run_times": {"this_property": ["HSE06 single point with band energies (9 atoms, 32 k-points, bands at 2 k-points, spin-polarised): 12 s on 16 vCPUs (AMD EPYC).", "r²SCAN+rVV10 single point with independent-particle optics (9 atoms, 192 k-points, 82 bands, k·p interpolation between the k-points, spin-polarised): 16 s on 16 vCPUs (AMD EPYC).", "r²SCAN+rVV10 single point with independent-particle optics (9 atoms, 192 k-points, 1 k-point for the optics, 19 empty bands, spin-polarised): 16 s on 16 vCPUs (AMD EPYC).", "Together these used 12 vCPU-minutes."]}}